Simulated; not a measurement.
{"series": "The residual resistivity of TaC (rock salt) with N on sites of C", "what_changes": "their number", "about": "These values are gathered from the members' own records, and the series may have further members that aren't given here. A pair of members is compared in the methods that have both. The methods disagree on it if two put it in opposite orders, each by more than any stated margin, and it's otherwise too close to tell if one is within that margin. Signs are counted likewise. A percentage is null where the mean size is within the margin. Agreement between methods doesn't show that they're right.", "quantities": [{"quantity": "the residual resistivity, in µΩ·cm", "methods_and_checks": ["The Kubo–Greenwood formula on plane-wave DFT in VASP, with our own extrapolation from an added scattering rate η to none, in three random supercells of about 200 sites, with their atoms at rest after relaxations by a learned potential and then PBEsol. The cells' scatter leaves a value unsure by several per cent or more, in all the methods alike, so close members' order is unsure. We didn't calculate whether a crystal would hold so much disorder. We compared about 680 of our results with about 3 defects for each 100 sites, in PBEsol, with the dilute limit by another method and program, which they needn't match exactly. In hosts with ample carriers, about 530 defects with no spin gave a median of 0.99 times that limit, with four fifths between 0.78 and 1.22 times, and all between 0.3 and 2.5. Another 70 weak scatterers, whose limit is under 5 µΩ·cm, gave 0.8 to 2.3 times, and 34 that were run with spin 0.2 to 1.9. In semimetals and other hosts with few carriers, 46 gave 0.1 to 3.3 times. That leaves out the cases that we call unresolved and ten whose guests lay in another place, and no larger amount was compared. The functionals share these errors, so their spread is no bound on them. This method narrowly passed its lab check on crystals. r²SCAN (or PBEsol, for three with moments) was off by a factor of 1.32 on average, where our limit for passing is 1.35, against the measured residual resistivities of 21 crystals with 2 to 26% of vacancies or solutes. It gave 0.6 to 1.3 times the measured value, but 3.5 times for one nitride whose perfect crystal is unstable. It put in the right order all ten pairs that differ only in amount, and whose measured values differ by over 20%. None had interstitials or exchanged atoms, and none was of NiAl, TiN, Ru, Mo, Rh or Ir."], "members": [{"member": "2.9 for each 100 of all its sites, which is 6% of its C sites", "note": "In r²SCAN, PBEsol and LDA a higher range of η moves the value by over 20%.", "r²SCAN": 8.0, "PBEsol": 7.8, "LDA": 7.8}, {"member": "5.8 for each 100 of all its sites, which is 12% of its C sites", "r²SCAN": 13.2, "PBEsol": 12.5, "LDA": 12.6}, {"member": "12.0 for each 100 of all its sites, which is 24% of its C sites", "r²SCAN": 21.2, "PBEsol": 19.6, "LDA": 19.8}], "agreement": {"margin": 2.0, "all methods": {"on_each_member's_sign": {"agree": 3, "disagree": 0}, "on_each_pair's_order": {"agree": 3, "disagree": 0}}, "PBEsol against r²SCAN": {"on_each_member's_sign": {"agree": 3, "disagree": 0}, "on_each_pair's_order": {"agree": 3, "disagree": 0}, "mean_difference": -0.833, "mean_absolute_difference_as_percent_of_the_mean_size": 5.9, "mean_absolute_difference_in_changes_between_members_as_percent_of_their_mean_size": 10.6}, "LDA against r²SCAN": {"on_each_member's_sign": {"agree": 3, "disagree": 0}, "on_each_pair's_order": {"agree": 3, "disagree": 0}, "mean_difference": -0.733, "mean_absolute_difference_as_percent_of_the_mean_size": 5.2, "mean_absolute_difference_in_changes_between_members_as_percent_of_their_mean_size": 9.1}}}]}